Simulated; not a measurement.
{"defect": "Cu in place of In", "place": "0.6 Å into the amorphous In₃GaZn₂O₈ from interface 2, amorphous In₃GaZn₂O₈ over amorphous HfO₂", "stack": "amorphous HfO₂ on amorphous In₃GaZn₂O₈", "series": ["an impurity on one In site of amorphous In₃GaZn₂O₈ (at atom In39) in a stack of amorphous HfO₂ on amorphous In₃GaZn₂O₈, by its element"], "model": "The clean cell has 260 atoms and is 11.0 × 11.0 Å in the plane. It repeats 14 Å of amorphous In₃GaZn₂O₈ and 12 Å of amorphous HfO₂, with no vacuum. The periodic stack has 14 Å of amorphous In₃GaZn₂O₈ and 12 Å of amorphous HfO₂, with two abrupt interfaces and no hydrogen. Both glasses were melted and quenched together, with walls to keep their cations from mixing, on the learned potential NEP89, and then annealed on the learned potential PET-MAD, while a restraint kept the layers from polarising along the normal. This one was chosen from 8 that r²SCAN relaxed, by their energies, gaps, built-in fields and odd coordinations. It was quenched as InGaZnO₄, and In then replaced half of the Ga, evenly in depth and on the sites with more neighbours. r²SCAN aged it by keeping whichever of 812 local disturbances lowered it, and relaxed its atoms and its period at a fixed area. The glass rearranged on that replacement, with atoms moving by up to 2.3 Å, so a site may have other neighbours than in the InGaZnO₄ stack. The disorder of so small a cell leaves a built-in field of about 0.4 V/nm in the amorphous In₃GaZn₂O₈, in r²SCAN. It is one model of many possible local structures.", "method": "Plane-wave PAW DFT in our DFT code, with waves that fade out about a cutoff of 510 eV and end at 561, the one k-point (¼, ¼, ¼) and 0.01 eV of Gaussian smearing. The meta-GGA r²SCAN and the screened hybrid HSE06 each relaxed all the atoms, at a fixed lattice. The learned potential PET-MAD, which knows no charge, relaxed 44 starts near this site and proposed 13 forms. Rough neutral single points, and then the relaxed states' orbitals, suggested which charges could be stable with the Fermi level between about -0.2 and 3.9 eV on HSE06's scale below. No charge past ±4 was tried, nor past ±2 in a cell that differs from the clean one only by an O atom or an added H. r²SCAN relaxed the likeliest forms, and some that were built by rule, with the charge +4, +3, +2, +1, 0, −1, −2 or −3. In each charge that it held, it also relaxed any new form among the lowest two that another learned potential found from those forms and 32 or more distortions. That search had two rounds, whose starts and forms are counted together, repeats included. The second had more and other distortions, and handed up to twice as many forms to r²SCAN. HSE06 relaxed the lowest of them and further starts, with the charge +2, +1, 0, −1 or −2. Each charge's lowest state was then solved again, in every functional, with a free spin and a search for lower electronic states. A charge counts only if it stays at the defect. Its periodic images are removed by this study's own solution of Komsa and Pasquarello's model, with a Gaussian charge and a fitted dipole between layers of calculated permittivity, lined up at the far atoms. As a check, HSE06 relaxed each state again in a cell of twice the area, without that search. A layer's band edges are calculated apart, in the same functional on a k-mesh, and lined up by the potential at its inner atoms. They are the bulk material's, and lack a thin layer's confinement, though a monolayer's are those of the lone sheet. A crystal's have r²SCAN's shift from spin–orbit coupling, which nothing else has, and a glass's lie in the tails of its bands. No energy has vibrations or temperature.", "known_errors": "Against 10 measured levels of dangling bonds at Si and SiC under SiO₂, HSE06 was 0.58 eV off on average (28% of the gap). That failed our check, as it did no better between like cases than predicting no change. On Si its +1/0 levels were on average 0.31 eV too low (28%), and its 0/−1 levels 0.13 eV too high (12%). On SiC those of a C adatom over a second-layer C, which may not be the measured centre, were 2.01 eV too high (62%). Against 46 measured levels of main-group defects in bulk crystals, placed in the middle of such stacks' channels, HSE06 gave a value for 43, and was 0.13 eV off on average (7% of the gap). That missed our marks, but beat predicting no change between like cases. Against 24 measured levels of transition metals placed likewise, HSE06 was 0.18 eV off on average (13% of the gap). That passed our check. Against 9 measured levels in insulators, which are less surely assigned, HSE06 gave a value for 7, and was 0.54 eV off on average (8% of the insulator's calculated gap), mostly too low. That missed our marks, but beat predicting no change between like cases. Against 36 measured valence offsets at insulators, HSE06 was 0.73 eV off on average (36% of their size), mostly too low. That missed our marks, but beat predicting no change between like cases. HSE06's isotropic hyperfine couplings were a median of 22% from 9 measured ones. That missed our marks, but beat predicting no change between like cases. A 4×4 k-mesh moved r²SCAN's formation energies of seven defects by up to 0.03 eV (about 1%) in a stack on Si that is 12 Å wide, and a Si vacancy's by 0.18 eV (about 5%) in one of 11 Å. The search for forms had one round unless the method says two, and it can miss a lower one, above all in a glass. After one round, a harder search put some charge over 0.1 eV lower in r²SCAN in 18 of 70 random defects, by 0.55 eV on average (19% of those formation energies) and up to 1.3. After two, a third round did so in 8 of 50 others, by 0.47 eV on average (23% of those formation energies) and up to 1.0. A state with fewer than two unpaired electrons had our DFT code's light search for lower electronic states, and its standard one lowered none of 180 such states. In 139 defects, VASP's r²SCAN levels on the same structures differed by 0.02 eV on average (0.8% of the first layer's HSE06 gap).", "notes": ["In r²SCAN the search found a lower electronic state for charge −2, whose energy is given without a relaxation of its own.", "In HSE06 these atoms have left their sites in the clean stack, by up to 2.3 Å: in charge +2 and +1, O70. The energies and levels of such a charge include that rearrangement.", "In HSE06's charge +2 and +1 the stack's own anions have bonded to each other (O70–O125), which takes two holes. A level that makes such a bond may be the stack's own, and the search reaches it beside only some defects.", "In HSE06's charge 0 the atoms that have moved or rebonded reach nearly or right across the cell, so that form may need its own periodic images. ", "A level within about 1 eV of an edge of amorphous In₃GaZn₂O₈ may be that of a carrier which the glass traps by itself, beside the defect.", "HSE06's charge +2 has opposed spins, and is a broken-symmetry state.", "At a level outside the gap of amorphous In₃GaZn₂O₈, one of the two charges would in time give its carrier to those bands. It stays at the defect here, since this thin cell's gap is wider or its own atoms hold it.", "In TASK charge +2 has another spin than in HSE06."], "conventions": "Edges, levels and orbitals count from each functional's own valence edge of amorphous In₃GaZn₂O₈, where that layer comes nearest to the defect. A formation energy has the Fermi level there, and exchanges atoms with fcc Cu and tetragonal In. A solid element has its r²SCAN structure, a dense k-mesh, and no spin unless it's Cr, Mn, Fe, Co or Ni. A hybrid's energy for a metal is a doubtful zero, as the program often warned there of an unstable state, and its search lowered Co and Ni by 0.1 to 0.3 eV an atom. Atoms keep their numbers in the clean stack. The near atoms' places count from the defect's centre, with z across the layers. Each is at its periodic image nearest that, so a bond may cross the cell's edge. An IAO charge is an atom's charge in our DFT code's intrinsic atomic orbitals. A distortion includes any shift of whole layers against each other, which so small a cell can exaggerate.", "the_site_in_the_clean_stack_in_HSE06": {"atoms": [{"atom": "In39", "bonds_angstrom": ["O 2.118", "O 2.139", "O 2.157", "O 2.259", "O 2.313", "O 2.335"], "iao_charge": 1.18}]}, "band_edges_eV": {"HSE06": {"amorphous In₃GaZn₂O₈": {"valence": 0.0, "conduction": 2.26}, "amorphous HfO₂": {"valence": 0.01, "conduction": 5.57}}, "HISS": {"amorphous In₃GaZn₂O₈": {"valence": 0.0, "conduction": 3.19}, "amorphous HfO₂": {"valence": 0.01, "conduction": 6.37}}, "TASK": {"amorphous In₃GaZn₂O₈": {"valence": 0.0, "conduction": 2.07}, "amorphous HfO₂": {"valence": -0.17, "conduction": 5.15}}, "r²SCAN": {"amorphous In₃GaZn₂O₈": {"valence": 0.0, "conduction": 1.18}, "amorphous HfO₂": {"valence": -0.09, "conduction": 4.35}}}, "lowest held charges as the Fermi level rises through the gap of amorphous In₃GaZn₂O₈": {"HSE06": ["+2", "+1", "0", "−1"], "HISS": ["+2", "+1", "−1"], "TASK": ["0", "−1"], "r²SCAN": ["0", "−1"]}, "charge_transition_levels": [{"charges": "+2/+1", "eV": {"HSE06": 1.05, "HISS": 1.51, "TASK": 0.13, "r²SCAN": 0.38}, "against amorphous In₃GaZn₂O₈": {"in the gap": ["HSE06", "HISS", "TASK", "r²SCAN"]}, "in_HSE06": {"both_charges_can_be_the_lowest": true, "note": "The two charges differ in their bonds, so the distortion and any relaxation energy include that rebonding, which may have a barrier.", "from the edges of amorphous In₃GaZn₂O₈, eV": {"over_valence": 1.05, "under_conduction": 1.22}, "from the edges of amorphous HfO₂, eV": {"over_valence": 1.04, "under_conduction": 4.52}, "at the fixed atoms of charge +2": {"vertical_level_eV": 2.46, "relaxation_energy_eV": 1.41}, "eV in a cell of twice the area": 1.08}}, {"charges": "+1/0", "eV": {"HSE06": 1.08, "HISS": 1.87, "TASK": -0.99, "r²SCAN": -0.55}, "against amorphous In₃GaZn₂O₈": {"in the gap": ["HSE06", "HISS"], "under the valence edge": ["TASK", "r²SCAN"]}, "in_HSE06": {"both_charges_can_be_the_lowest": true, "mass_weighted_distortion_angstrom_root_u": 23.4, "note": "The two charges differ in their bonds, so the distortion and any relaxation energy include that rebonding, which may have a barrier.", "from the edges of amorphous In₃GaZn₂O₈, eV": {"over_valence": 1.08, "under_conduction": 1.19}, "from the edges of amorphous HfO₂, eV": {"over_valence": 1.07, "under_conduction": 4.49}}}, {"charges": "0/−1", "eV": {"HSE06": 1.14, "HISS": 1.28, "TASK": 0.86, "r²SCAN": 0.89}, "against amorphous In₃GaZn₂O₈": {"in the gap": ["HSE06", "HISS", "TASK", "r²SCAN"]}, "in_HSE06": {"both_charges_can_be_the_lowest": true, "mass_weighted_distortion_angstrom_root_u": 16.2, "note": "The two charges differ in their bonds, so the distortion and any relaxation energy include that rebonding, which may have a barrier.", "from the edges of amorphous In₃GaZn₂O₈, eV": {"over_valence": 1.14, "under_conduction": 1.12}, "from the edges of amorphous HfO₂, eV": {"over_valence": 1.13, "under_conduction": 4.42}, "at the fixed atoms of charge 0": {"vertical_level_eV": 2.56, "relaxation_energy_eV": 1.41}}}, {"charges": "−1/−2", "eV": {"HSE06": 3.52, "HISS": 4.04, "TASK": 2.78, "r²SCAN": 2.4}, "against amorphous In₃GaZn₂O₈": {"over the conduction edge": ["HSE06", "HISS", "TASK", "r²SCAN"]}, "in_HSE06": {"both_charges_can_be_the_lowest": true, "note": "The two charges differ in their bonds, so the distortion and any relaxation energy include that rebonding, which may have a barrier.", "from the edges of amorphous In₃GaZn₂O₈, eV": {"over_valence": 3.52, "under_conduction": -1.26}, "from the edges of amorphous HfO₂, eV": {"over_valence": 3.51, "under_conduction": 2.04}, "at the fixed atoms of charge −2": {"vertical_level_eV": 2.31, "relaxation_energy_eV": 1.21}, "eV in a cell of twice the area": 3.47}}], "U = E(q+1) + E(q−1) − 2E(q), in eV, by q": {"+1": {"HSE06": 0.03, "HISS": 0.36, "TASK": -1.12, "r²SCAN": -0.94}, "0": {"HSE06": 0.07, "HISS": -0.59, "TASK": 1.85, "r²SCAN": 1.44}, "−1": {"HSE06": 2.38, "HISS": 2.76, "TASK": 1.92, "r²SCAN": 1.51}}, "charge_states": [{"charge": "+2", "formation_energy_eV": {"HSE06": 1.61, "HISS": 0.9, "r²SCAN": 3.85}, "in_HSE06": {"net_spin_moment_mu_B": 0, "atoms": [{"atom": "Cu261", "bonds_angstrom": {"O70": 1.912, "O181": 1.928, "O102": 1.934, "O225": 1.936}, "bond_angles_degrees": [85.9, 86.3, 93.0, 108.3, 146.5, 152.7], "iao_charge": 1.31}, {"atom": "O125", "bonds_angstrom": {"O70": 1.288, "Hf162": 2.285, "Hf155": 2.349}, "bond_angles_degrees": [92.6, 126.7, 128.1], "iao_charge": -0.2, "iao_charge_in_the_clean_stack": -0.88}, {"atom": "O70", "bonds_angstrom": {"O125": 1.288, "Cu261": 1.912}, "bond_angles_degrees": [115.2], "iao_charge": -0.33, "iao_charge_in_the_clean_stack": -0.93}, {"atom": "In14", "bonds_angstrom": {"O115": 2.021, "O185": 2.051, "O236": 2.068, "O215": 2.143, "O209": 2.321}, "iao_charge": 1.16, "iao_charge_in_the_clean_stack": 1.17}, {"atom": "O124", "bonds_angstrom": {"In37": 1.998, "Zn52": 2.047, "Zn50": 2.08, "In1": 2.327}, "bond_angles_degrees": [80.0, 92.8, 110.6, 114.4, 127.0, 128.8], "iao_charge": -1.04, "iao_charge_in_the_clean_stack": -0.95}, {"atom": "In32", "bonds_angstrom": {"O230": 2.052, "O231": 2.145, "O75": 2.148, "O93": 2.186, "O233": 2.253, "O192": 2.403}, "iao_charge": 1.18, "iao_charge_in_the_clean_stack": 1.17}, {"atom": "In37", "bonds_angstrom": {"O124": 1.998, "O116": 2.022, "O240": 2.081, "O93": 2.121}, "bond_angles_degrees": [84.6, 102.5, 108.1, 111.1, 124.7, 125.0], "iao_charge": 1.18, "iao_charge_in_the_clean_stack": 1.17}], "new_bonds_angstrom": {"In14–O209": 2.32, "Zn50–O124": 2.08, "O70–O125": 1.29, "O70–Cu261": 1.91, "O102–Cu261": 1.93, "O181–Cu261": 1.93, "O225–Cu261": 1.94}, "broken_bonds_angstrom": {"In14–O124": 3.2, "In32–O70": 3.72, "In37–O70": 4.5}, "largest_move_of_a_host_atom_angstrom": {"within 5 Å": 2.22, "beyond": 0.39}, "hirshfeld_spins": {"Cu261": -0.66, "O125": 0.43, "O70": 0.37}, "localised_orbitals": [{"eV": 2.02, "spin": "down", "filling": 0.0, "share_on_the_near_atoms": 0.89, "largest_shares": {"O125": 0.41, "O70": 0.39}}, {"eV": 3.25, "spin": "up", "filling": 0.0, "share_on_the_near_atoms": 0.91, "largest_shares": {"Cu261": 0.64}}], "included_correction_for_periodic_images_eV": 0.19, "near_atoms_angstrom": {"Cu261": [0.17, 1.16, 0.61], "O70": [-1.41, 0.15, 0.25], "O125": [-1.42, -0.49, -0.86], "O61": [1.42, -1.08, -1.18], "O225": [0.98, 1.63, -1.09], "O181": [1.93, 1.37, 1.37], "O102": [-0.49, 1.79, 2.31], "O75": [1.85, -2.09, 1.34], "O230": [-1.89, -2.45, 0.81], "O204": [-1.64, 1.99, -1.97], "Hf150": [2.52, 0.41, -2.06], "Zn50": [-2.6, -1.02, 1.86], "In32": [0.0, -3.17, 1.16], "In27": [3.1, -0.4, 1.33], "Ga7": [2.25, 2.74, 0.06], "Hf162": [-2.05, 0.27, -2.92], "O192": [-0.37, -3.38, -1.21], "Hf155": [-2.32, -2.62, -1.26], "Zn52": [-2.0, 1.06, 3.39], "O107": [0.86, 3.98, 0.31], "O124": [-1.64, -0.93, 3.7], "O240": [1.89, -0.13, 3.73], "In37": [0.26, -1.36, 4.15], "O93": [0.51, -3.28, 3.28], "O233": [1.66, -4.55, 0.52], "O231": [-0.89, -5.1, 0.92], "O215": [-2.5, 1.56, 5.18], "In1": [-3.08, -2.48, 4.66], "O116": [1.03, -1.41, 6.02], "In14": [-2.15, 0.09, 6.7], "O185": [-2.17, -1.95, 6.45], "O115": [-0.51, 0.95, 7.52], "O236": [-4.21, 0.19, 6.83], "O209": [-2.38, -0.13, 9.0]}}, "change of HSE06's formation energy in a cell of twice the area, eV": -0.02}, {"charge": "+1", "formation_energy_eV": {"HSE06": 2.66, "HISS": 2.41, "r²SCAN": 4.23}, "in_HSE06": {"net_spin_moment_mu_B": 1, "atoms": [{"atom": "Cu261", "bonds_angstrom": {"O70": 1.869, "O181": 1.963, "O102": 1.977, "O225": 2.005}, "bond_angles_degrees": [83.2, 83.7, 93.7, 109.7, 139.2, 161.7], "iao_charge": 1.3}, {"atom": "In14", "bonds_angstrom": {"O115": 2.023, "O185": 2.048, "O236": 2.073, "O215": 2.135, "O209": 2.32}, "iao_charge": 1.15, "iao_charge_in_the_clean_stack": 1.17}, {"atom": "O124", "bonds_angstrom": {"In37": 1.998, "Zn52": 2.014, "Zn50": 2.156, "In1": 2.296}, "bond_angles_degrees": [78.9, 94.6, 111.4, 115.1, 125.7, 127.2], "iao_charge": -1.03, "iao_charge_in_the_clean_stack": -0.95}, {"atom": "In32", "bonds_angstrom": {"O230": 2.043, "O231": 2.165, "O75": 2.167, "O93": 2.191, "O233": 2.236, "O192": 2.399}, "iao_charge": 1.18, "iao_charge_in_the_clean_stack": 1.17}, {"atom": "O70", "bonds_angstrom": {"O125": 1.417, "Cu261": 1.869, "Zn50": 2.092}, "bond_angles_degrees": [107.0, 111.0, 121.1], "iao_charge": -0.63, "iao_charge_in_the_clean_stack": -0.93}, {"atom": "In37", "bonds_angstrom": {"O124": 1.998, "O116": 2.029, "O240": 2.075, "O93": 2.114}, "bond_angles_degrees": [84.2, 102.7, 108.7, 113.6, 123.5, 123.7], "iao_charge": 1.18, "iao_charge_in_the_clean_stack": 1.17}], "new_bonds_angstrom": {"In14–O209": 2.32, "In31–O61": 2.35, "Zn50–O124": 2.16, "O70–O125": 1.42, "O70–Cu261": 1.87, "O102–Cu261": 1.98, "O181–Cu261": 1.96, "O225–Cu261": 2.0}, "broken_bonds_angstrom": {"In14–O124": 3.22, "In32–O70": 3.79, "In37–O70": 4.53}, "largest_move_of_a_host_atom_angstrom": {"within 5 Å": 2.26, "beyond": 0.38}, "hirshfeld_spins": {"Cu261": 0.71}, "hyperfine_couplings_MHz": [{"atom": "Cu261", "isotope": "Cu-63", "isotropic": -335.2, "principal_values": [-852.7, -166.7, 14.0]}, {"atom": "O70", "isotope": "O-17", "isotropic": -37.4, "principal_values": [-68.7, -22.2, -21.3]}, {"atom": "O102", "isotope": "O-17", "isotropic": -42.5, "principal_values": [-68.4, -29.6, -29.5]}, {"atom": "O181", "isotope": "O-17", "isotropic": -31.7, "principal_values": [-54.0, -20.8, -20.4]}], "localised_orbitals": [{"eV": 3.81, "spin": "down", "filling": 0.0, "share_on_the_near_atoms": 0.92, "largest_shares": {"Cu261": 0.66}}], "included_correction_for_periodic_images_eV": 0.02, "near_atoms_angstrom": {"Cu261": [0.11, 0.98, 0.64], "O70": [-1.53, 0.18, 0.28], "O125": [-1.38, -0.57, -0.91], "O225": [0.98, 1.53, -1.08], "O61": [1.58, -1.26, -1.17], "O181": [1.9, 1.32, 1.38], "O102": [-0.5, 1.8, 2.33], "O75": [1.88, -2.08, 1.38], "Zn50": [-2.53, -0.94, 1.75], "O204": [-1.64, 2.02, -1.94], "O230": [-1.89, -2.52, 0.84], "Hf150": [2.54, 0.38, -2.05], "In32": [0.03, -3.17, 1.15], "In27": [3.15, -0.39, 1.35], "Ga7": [2.21, 2.68, 0.07], "Hf162": [-2.06, 0.24, -2.8], "O192": [-0.36, -3.4, -1.21], "O107": [0.86, 3.96, 0.29], "Zn52": [-1.97, 1.04, 3.42], "O124": [-1.59, -0.92, 3.69], "O240": [1.9, -0.11, 3.74], "In37": [0.3, -1.37, 4.12], "O93": [0.53, -3.3, 3.28], "O233": [1.67, -4.54, 0.52], "O231": [-0.87, -5.12, 0.93], "O215": [-2.49, 1.57, 5.2], "In1": [-3.04, -2.45, 4.61], "O116": [1.04, -1.4, 6.01], "In14": [-2.13, 0.09, 6.69], "O185": [-2.17, -1.94, 6.44], "O115": [-0.5, 0.95, 7.53], "O236": [-4.2, 0.2, 6.83], "O209": [-2.38, -0.13, 8.99]}}, "change of HSE06's formation energy in a cell of twice the area, eV": 0.01, "higher_forms_without_the_electronic_search": {"HSE06": [{"eV_higher": 0.09, "net_spin_moment_mu_B": 1, "new_bonds_angstrom": {"In27–O240": 2.22, "Zn49–O99": 2.18, "Zn50–O125": 2.04, "O61–Cu261": 1.9, "O70–O102": 1.45, "O70–Cu261": 1.96, "O125–Cu261": 1.92, "O225–Cu261": 1.95}, "broken_bonds_angstrom": {"In27–O207": 2.99, "In32–O70": 3.67, "In37–O70": 3.23, "Zn50–O103": 2.71}}], "r²SCAN": [{"eV_higher": 0.13, "net_spin_moment_mu_B": 1, "new_bonds_angstrom": {"In27–O240": 2.26, "Zn49–O99": 2.2, "Zn50–O125": 2.07, "O61–Cu261": 1.9, "O70–O102": 1.5, "O70–Cu261": 1.93, "O125–Cu261": 1.92, "O225–Cu261": 1.98}, "broken_bonds_angstrom": {"In27–O207": 2.86, "In32–O70": 3.62, "In37–O70": 3.15, "Zn50–O103": 2.6}}, {"eV_higher": 0.42, "net_spin_moment_mu_B": 1, "new_bonds_angstrom": {"In14–O209": 2.38, "Zn50–O124": 2.1, "O61–Cu261": 2.02, "O70–O125": 1.49, "O70–Cu261": 1.82, "O181–Cu261": 2.3, "O225–Cu261": 1.88}, "broken_bonds_angstrom": {"In14–O124": 3.07, "In32–O70": 2.61, "In37–O70": 3.83}}]}}, {"charge": "0", "formation_energy_eV": {"HSE06": 3.74, "HISS": 4.28, "r²SCAN": 3.68}, "in_HSE06": {"net_spin_moment_mu_B": 0, "atoms": [{"atom": "Cu261", "bonds_angstrom": {"O225": 1.806, "O125": 1.822, "O181": 1.853, "O70": 1.875}, "bond_angles_degrees": [82.2, 89.0, 90.2, 98.5, 172.1, 173.6], "iao_charge": 1.4}, {"atom": "Ga7", "bonds_angstrom": {"O107": 1.831, "O74": 1.836, "O133": 1.85, "O181": 1.873}, "bond_angles_degrees": [91.9, 106.9, 107.8, 110.4, 118.5, 120.1], "iao_charge": 1.04, "iao_charge_in_the_clean_stack": 1.05}, {"atom": "O225", "bonds_angstrom": {"Cu261": 1.806, "Hf150": 2.236, "Hf145": 2.301, "Hf162": 2.639}, "bond_angles_degrees": [79.5, 94.8, 104.8, 105.3, 136.1, 142.8], "iao_charge": -0.83, "iao_charge_in_the_clean_stack": -0.8}, {"atom": "Ga10", "bonds_angstrom": {"O222": 1.806, "O233": 1.813, "O203": 1.817, "O133": 1.895}, "bond_angles_degrees": [94.6, 103.3, 104.5, 110.1, 115.9, 126.8], "iao_charge": 1.04, "iao_charge_in_the_clean_stack": 1.06}, {"atom": "O107", "bonds_angstrom": {"Ga7": 1.831, "Hf152": 2.274, "In13": 2.305, "Hf145": 2.631}, "bond_angles_degrees": [85.5, 98.4, 99.6, 110.8, 128.0, 136.7], "iao_charge": -0.82, "iao_charge_in_the_clean_stack": -0.8}, {"atom": "In31", "bonds_angstrom": {"O62": 2.052, "O61": 2.128, "O75": 2.141, "O111": 2.192, "O233": 2.203}, "iao_charge": 1.19, "iao_charge_in_the_clean_stack": 1.17}, {"atom": "O207", "bonds_angstrom": {"Hf149": 2.133, "Zn46": 2.174, "In27": 2.213, "Hf150": 2.294}, "bond_angles_degrees": [86.2, 90.8, 98.3, 101.9, 131.8, 155.3], "iao_charge": -0.91, "iao_charge_in_the_clean_stack": -0.83}, {"atom": "In36", "bonds_angstrom": {"O220": 2.029, "O102": 2.096, "O69": 2.137, "O133": 2.312, "O240": 2.32, "O222": 2.433}, "iao_charge": 1.19, "iao_charge_in_the_clean_stack": 1.18}], "new_bonds_angstrom": {"In27–O240": 2.34, "In31–O61": 2.13, "In36–O133": 2.31, "Zn46–O207": 2.17, "Zn49–O99": 2.18, "Zn50–O125": 2.21, "O70–Cu261": 1.87, "O107–Hf145": 2.63, "O125–Cu261": 1.82, "Hf150–O181": 2.5, "Hf162–O225": 2.64, "O181–Cu261": 1.85, "O225–Cu261": 1.81}, "broken_bonds_angstrom": {"Ga7–O225": 2.93, "Ga10–O107": 3.03, "In31–O207": 3.08, "In36–O181": 3.53, "In38–O133": 3.23, "Zn46–O96": 2.33}, "largest_move_of_a_host_atom_angstrom": {"within 5 Å": 1.27, "beyond": 0.67}, "localised_orbitals": [{"eV": 2.61, "spin": "both", "filling": 0.0, "share_on_the_near_atoms": 0.88, "largest_shares": {"Cu261": 0.43, "O225": 0.14, "O125": 0.12, "O181": 0.08}}], "included_correction_for_periodic_images_eV": 0.0, "near_atoms_angstrom": {"Cu261": [0.0, 0.0, 0.0], "O225": [0.4, 0.71, -1.61], "O125": [-1.61, -0.56, -0.64], "O181": [1.7, 0.61, 0.41], "O70": [-0.35, -0.92, 1.6], "O61": [2.09, -1.64, -1.27], "Zn50": [-2.5, -0.88, 1.36], "O102": [-0.39, 1.91, 2.37], "Ga7": [1.91, 2.46, 0.19], "Hf150": [2.58, 0.3, -1.91], "In32": [-0.09, -3.02, 1.16], "Hf162": [-1.98, 0.25, -2.65], "O204": [-1.8, 2.1, -1.9], "In27": [3.11, -0.58, 1.44], "O192": [-0.32, -3.31, -1.09], "O75": [2.07, -2.52, 1.26], "O107": [0.43, 3.47, -0.2], "Hf145": [0.02, 2.7, -2.69], "O240": [2.04, 0.09, 3.41], "O74": [3.22, 2.22, -1.08], "In13": [-0.85, 3.8, 1.68], "O207": [4.18, -0.55, -0.5], "In36": [1.34, 2.3, 3.49], "O133": [2.64, 3.11, 1.76], "In31": [2.99, -3.39, -0.47], "O111": [1.82, -4.16, -2.16], "Zn46": [-5.09, 0.36, 0.44], "Hf152": [0.36, -5.41, -1.03], "O233": [1.98, -5.2, 0.27], "O222": [0.77, 4.62, 3.03], "Ga10": [2.1, 4.93, 1.85], "O220": [0.21, 2.44, 5.16], "Hf149": [-5.46, -1.28, -1.97], "O69": [3.23, 2.46, 4.48], "O62": [4.82, -4.08, 0.17], "O203": [3.49, -5.24, 2.68]}}, "higher_forms_without_the_electronic_search": {"HSE06": [{"eV_higher": 0.04, "net_spin_moment_mu_B": 0, "new_bonds_angstrom": {"In27–O240": 2.35, "In31–O61": 2.28, "In36–O133": 2.33, "O70–Cu261": 1.88, "O107–Hf145": 2.69, "O125–Cu261": 1.83, "Hf150–O181": 2.57, "Hf162–O225": 2.77, "O181–Cu261": 1.86, "O225–Cu261": 1.82}, "broken_bonds_angstrom": {"Ga7–O225": 2.77, "Ga10–O107": 2.94, "In36–O181": 3.44, "In38–O133": 3.18}}], "r²SCAN": [{"eV_higher": 0.28, "net_spin_moment_mu_B": 2, "new_bonds_angstrom": {"O61–Cu261": 1.99, "O70–Cu261": 1.98, "O125–Cu261": 2.03, "O181–Cu261": 2.1, "O225–Cu261": 2.01}}, {"eV_higher": 2.7, "net_spin_moment_mu_B": 0, "new_bonds_angstrom": {"In14–O209": 2.34, "In31–O61": 2.47, "Zn50–O124": 2.14, "O70–O125": 1.45, "O70–Cu261": 1.85, "O102–Cu261": 2.14, "O181–Cu261": 1.95, "O225–Cu261": 2.38}, "broken_bonds_angstrom": {"In14–O124": 3.12, "In32–O70": 3.76, "In34–O209": 2.65, "In37–O70": 4.44}}]}}, {"charge": "−1", "formation_energy_eV": {"HSE06": 4.88, "HISS": 5.56, "r²SCAN": 4.57}, "in_HSE06": {"net_spin_moment_mu_B": 1, "atoms": [{"atom": "Cu261", "bonds_angstrom": {"O70": 1.97, "O225": 2.018, "O125": 2.102, "O181": 2.12, "O61": 2.31}, "iao_charge": 1.33}, {"atom": "Zn50", "bonds_angstrom": {"O230": 1.978, "O96": 2.013, "O70": 2.032, "O125": 2.164}, "bond_angles_degrees": [82.5, 83.8, 86.4, 106.1, 115.0, 157.1], "iao_charge": 1.49, "iao_charge_in_the_clean_stack": 1.51}, {"atom": "O103", "bonds_angstrom": {"Zn54": 1.94, "In1": 2.094, "In35": 2.145}, "bond_angles_degrees": [95.5, 112.9, 123.5], "iao_charge": -1.03, "iao_charge_in_the_clean_stack": -1.05}], "new_bonds_angstrom": {"Zn50–O125": 2.16, "O61–Cu261": 2.31, "O70–Cu261": 1.97, "O125–Cu261": 2.1, "O181–Cu261": 2.12, "O225–Cu261": 2.02}, "broken_bonds_angstrom": {"Zn50–O103": 2.36}, "largest_move_of_a_host_atom_angstrom": {"within 5 Å": 0.43, "beyond": 0.16}, "hirshfeld_spins": {"Cu261": 0.75}, "hyperfine_couplings_MHz": [{"atom": "Cu261", "isotope": "Cu-63", "isotropic": -340.7, "principal_values": [-896.4, -156.4, 30.7]}, {"atom": "O70", "isotope": "O-17", "isotropic": -40.0, "principal_values": [-61.2, -29.5, -29.2]}, {"atom": "O125", "isotope": "O-17", "isotropic": -35.6, "principal_values": [-56.3, -25.3, -25.2]}, {"atom": "O181", "isotope": "O-17", "isotropic": -35.2, "principal_values": [-56.2, -24.8, -24.6]}], "localised_orbitals": [{"eV": 4.2, "spin": "down", "filling": 0.0, "share_on_the_near_atoms": 0.81, "largest_shares": {"Cu261": 0.61}}], "included_correction_for_periodic_images_eV": 0.05, "near_atoms_angstrom": {"Cu261": [0.11, 0.29, 0.28], "O125": [-1.59, -0.47, -0.69], "O70": [-0.38, -0.9, 1.76], "O61": [1.35, -1.03, -1.16], "O225": [0.87, 1.53, -1.13], "O181": [1.8, 1.11, 1.26], "Zn50": [-2.36, -0.79, 1.31], "O102": [-0.53, 1.9, 2.39], "In32": [-0.07, -2.94, 1.14], "Hf150": [2.51, 0.42, -2.03], "O75": [2.04, -2.27, 1.27], "Ga7": [2.07, 2.58, 0.13], "O204": [-1.68, 2.12, -1.9], "Hf162": [-2.06, 0.26, -2.62], "In27": [3.15, -0.48, 1.36], "O192": [-0.33, -3.3, -1.12], "O230": [-2.23, -2.71, 0.82], "O96": [-3.26, 0.93, 1.84], "O107": [0.76, 3.9, 0.24], "O103": [-3.89, -1.62, 2.89], "In35": [-4.78, -2.83, 1.36], "In1": [-3.05, -2.41, 4.64], "Zn54": [-5.48, -0.56, 3.23]}}, "change of HSE06's formation energy in a cell of twice the area, eV": 0.04, "higher_forms_without_the_electronic_search": {"r²SCAN": [{"eV_higher": 0.2, "net_spin_moment_mu_B": 1, "new_bonds_angstrom": {"In31–O61": 2.13, "In36–O133": 2.34, "Zn46–O207": 2.17, "Zn49–O99": 2.17, "Zn50–O125": 2.18, "O70–Cu261": 1.97, "O107–Hf145": 2.81, "O125–Cu261": 1.94, "Hf150–O181": 2.46, "Hf162–O225": 2.83, "O181–Cu261": 1.95, "O225–Cu261": 1.93}, "broken_bonds_angstrom": {"Ga7–O225": 2.76, "Ga10–O107": 2.9, "In31–O207": 3.03, "In32–O233": 3.1, "In36–O181": 3.47, "In38–O133": 3.16, "Zn46–O96": 2.32}}]}}, {"charge": "−2", "formation_energy_eV": {"HSE06": 8.4, "HISS": 9.61, "r²SCAN": 6.97}, "in_HSE06": {"net_spin_moment_mu_B": 0, "atoms": [{"atom": "Cu261", "bonds_angstrom": {"O70": 2.052, "O225": 2.095, "O61": 2.27, "O125": 2.358}, "bond_angles_degrees": [75.0, 84.6, 86.7, 105.1, 106.3, 170.4], "iao_charge": 0.75}, {"atom": "Zn50", "bonds_angstrom": {"O70": 1.983, "O96": 2.003, "O230": 2.004, "O125": 2.046}, "bond_angles_degrees": [84.1, 87.4, 95.2, 109.8, 117.0, 149.4], "iao_charge": 1.49, "iao_charge_in_the_clean_stack": 1.51}, {"atom": "O103", "bonds_angstrom": {"Zn54": 1.928, "In1": 2.072, "In35": 2.133}, "bond_angles_degrees": [96.6, 115.7, 124.1], "iao_charge": -1.02, "iao_charge_in_the_clean_stack": -1.05}], "new_bonds_angstrom": {"Zn50–O125": 2.05, "O61–Cu261": 2.27, "O70–Cu261": 2.05, "O125–Cu261": 2.36, "O225–Cu261": 2.1}, "broken_bonds_angstrom": {"Zn50–O103": 2.56}, "largest_move_of_a_host_atom_angstrom": {"within 5 Å": 0.57, "beyond": 0.17}, "localised_orbitals": [{"eV": 1.83, "spin": "both", "filling": 1.0, "share_on_the_near_atoms": 0.98, "largest_shares": {"Cu261": 0.89}}, {"eV": 1.92, "spin": "both", "filling": 1.0, "share_on_the_near_atoms": 0.97, "largest_shares": {"Cu261": 0.89}}, {"eV": 2.15, "spin": "both", "filling": 1.0, "share_on_the_near_atoms": 0.96, "largest_shares": {"Cu261": 0.83}}, {"eV": 2.76, "spin": "both", "filling": 1.0, "share_on_the_near_atoms": 0.95, "largest_shares": {"Cu261": 0.77}}], "included_correction_for_periodic_images_eV": 0.24, "near_atoms_angstrom": {"Cu261": [0.16, 0.28, 0.27], "O125": [-1.78, -0.55, -0.77], "O61": [1.34, -1.01, -1.18], "O70": [-0.38, -0.95, 1.82], "O225": [0.99, 1.63, -1.1], "Zn50": [-2.26, -0.72, 1.21], "O181": [2.16, 1.42, 1.51], "O102": [-0.5, 1.9, 2.44], "In32": [-0.07, -2.94, 1.15], "O75": [2.05, -2.18, 1.29], "Hf150": [2.52, 0.44, -2.02], "O204": [-1.66, 2.09, -1.91], "Hf162": [-2.1, 0.23, -2.64], "Ga7": [2.13, 2.65, 0.13], "In27": [3.16, -0.4, 1.39], "O192": [-0.36, -3.29, -1.12], "O230": [-2.27, -2.69, 0.82], "O96": [-3.22, 0.92, 1.82], "O107": [0.8, 3.97, 0.26], "O103": [-3.91, -1.62, 2.95], "In35": [-4.72, -2.8, 1.37], "In1": [-3.04, -2.41, 4.66], "Zn54": [-5.46, -0.52, 3.23]}}, "change of HSE06's formation energy in a cell of twice the area, eV": 0.0, "higher_forms_without_the_electronic_search": {"r²SCAN": [{"eV_higher": 0.1, "net_spin_moment_mu_B": 0, "new_bonds_angstrom": {"Zn50–O125": 2.11, "O61–Cu261": 2.33, "O70–Cu261": 2.0, "O125–Cu261": 2.35, "O225–Cu261": 2.06}, "broken_bonds_angstrom": {"Zn50–O103": 2.36}}, {"eV_higher": 0.43, "net_spin_moment_mu_B": 0, "new_bonds_angstrom": {"In5–O260": 2.4, "In25–O69": 2.45, "In31–O61": 2.13, "In36–O133": 2.35, "Zn46–O207": 2.16, "Zn49–O99": 2.18, "O70–Cu261": 1.99, "O125–Cu261": 1.96, "Hf144–O195": 2.53, "Hf150–O181": 2.42, "O181–Cu261": 1.98, "O225–Cu261": 1.98}, "broken_bonds_angstrom": {"In5–O195": 3.34, "Ga7–O225": 2.69, "Ga10–O107": 2.89, "In31–O207": 3.04, "In32–O233": 3.1, "In36–O181": 3.49, "In38–O133": 3.15, "Zn46–O96": 2.32}}]}}], "charges_tried_and_not_held": {"r²SCAN": {"+4": "a hole lay in the stack's own filled states, wholly or in part", "+3": "the charge or a change of bonds went elsewhere in the stack", "−3": "an electron lay in the stack's own empty states, wholly or in part"}}, "agreement_of_the_functionals": {"formation_energies_of_one_sign": "5 of 5"}, "run_times": ["r²SCAN relaxation in our DFT code, 25 runs (260 atoms): 89 to 1,499 s each on 16 vCPUs (AMD EPYC, AMD EPYC 9755, Intel Xeon, Intel Xeon 6975P-C).", "search of the defect's forms with the learned potential PET-MAD, 2 runs (260 atoms): 227 to 232 s each on 16 vCPUs (AMD EPYC).", "r²SCAN single point with a search for lower states in our DFT code, 4 runs (260 atoms): 209 to 888 s each on 32 vCPUs (AMD EPYC, AMD EPYC 9755).", "r²SCAN rough single points on the proposed forms in our DFT code, 4 runs (260 atoms): 183 to 689 s each on 16 vCPUs (AMD EPYC, Intel Xeon).", "relaxations with a learned potential, and not DFT, 8 runs (260 atoms): 5 to 18 s each on one shared H100.", "r²SCAN relaxation in our DFT code, 8 runs (260 atoms): 17 to 34 s each on one H100.", "r²SCAN single point with a search for lower states in our DFT code, 2 runs (260 atoms): 20 to 37 s each on one H100.", "HSE06 relaxation in our DFT code (260 atoms): 35 s on one H200.", "HSE06 single point with a search for lower states in our DFT code (260 atoms): 1,199 s on 32 vCPUs (AMD EPYC).", "HSE06 relaxation in our DFT code, 14 runs (260 to 520 atoms): 29 to 226 s each on one H100.", "HSE06 single point with a search for lower states in our DFT code, 11 runs (260 atoms): 66 to 318 s each on one H100.", "HISS single point with a search for lower states in our DFT code, 5 runs (260 atoms): 88 to 127 s each on one H100.", "HISS single point with a search for lower states in our DFT code (260 atoms): 1,479 s on 32 vCPUs (AMD EPYC).", "TASK single point with a search for lower states in our DFT code, 5 runs (260 atoms): 19 to 44 s each on one H100.", "TASK single point with a search for lower states in our DFT code (260 atoms): 177 s on 32 vCPUs (AMD EPYC)."]}